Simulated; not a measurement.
{"formula": "Rb2SrP2O7", "space_group": "C2/c", "property": "phonon spectrum", "method": {"name": "harmonic phonons by finite displacements in r²SCAN", "program": "The DFT code for the forces and phonopy 4.13 for the interpolation, with our own scripts for the force constants and sums", "known_error": "In our tests of r²SCAN on insulators without moments, the highest optical frequency at Γ, without any longitudinal shift, was typically 1.3% from the measured one (91 crystals) and the entropy at 298 K 1.2% (62), with nine in ten within about 6 and 4%, but one soft polar mode was 30% too low."}, "notes": ["The force constants are from frozen waves at 6 distinct wavevectors, on a superlattice that is at least 11 Å across.", "The LO–TO splitting is from Born charges and ε∞ found by perturbation theory with r²SCAN.", "The optical frequencies at Γ are without the shift of the longitudinal modes.", "The sums over the modes are given whether or not the crystal survives to each temperature, and leave out anharmonicity and thermal expansion.", "An instability between the calculated wavevectors could be missed, as could a weak one to a uniform strain.", "The Debye temperature is that of a Debye spectrum with the same mean frequency, and can lie far from the usual one, which rests on the sound waves.", "The dispersion's lines are in the reciprocal axes of the conventional cell, and run from Γ up to the wave that doubles the primitive cell. A point with * is interpolated, which is least sure for the lowest branches, and can make a real mode imaginary. At ζ = 0 the longitudinal modes have their shift for that direction.", "Wavevectors q are in the reciprocal axes of the conventional cell.", "The remaining notes are on the crystal's structure and ground state.", "The gap in r²SCAN is typically 20 to 30% too narrow, by our tests."], "structure": {"cell": {"a": 10.293, "b": 5.884, "c": 13.477, "beta": 107.02}, "sites": [["Rb", "8f", 0.149, 0.2182, 0.6664], ["Sr", "4c", 0.25, 0.25, 0], ["P", "8f", 0.0268, 0.2743, 0.3648], ["O", "4e", 0, 0.1575, 0.25], ["O", "8f", 0.1007, 0.5023, 0.8643], ["O", "8f", 0.115, 0.3058, 0.1234], ["O", "8f", 0.1103, 0.0943, 0.4357]], "relaxed_in": "r²SCAN", "starting_structure": "a measured one from the Crystallography Open Database"}, "values": {"has_imaginary_modes": false, "highest_frequency_cm-1": 1204, "optical_frequencies_at_gamma_cm-1": [40, 43, 50, 60, 62, 63, 66, 69, 77, 81, 89, 90, 91, 100, 105, 111, 117, 120, 123, 129, 131, 133, 147, 160, 162, 167, 168, 178, 181, 182, 196, 219, 225, 320, 327, 331, 332, 342, 346, 401, 411, 452, 458, 506, 507, 513, 513, 515, 553, 555, 562, 602, 605, 705, 706, 873, 945, 985, 990, 1023, 1026, 1096, 1097, 1098, 1099, 1120, 1132, 1136, 1138], "highest_longitudinal_frequency_at_gamma_cm-1": 1204, "frequencies_at_zone_boundary_cm-1": {"q = (0, 0, 1/2)": [27, 27, 30, 30, 51, 51, 60, 60, 62, 62, 78, 78, 87, 87, 92, 92, 98, 98, 109, 109, 121, 121, 130, 130, 144, 144, 159, 159, 174, 174, 179, 179, 200, 200, 227, 227, 326, 326, 330, 330, 343, 343, 406, 406, 455, 455, 509, 509, 513, 513, 552, 552, 564, 564, 604, 604, 705, 705, 946, 946, 988, 988, 1025, 1025, 1096, 1096, 1098, 1098, 1132, 1132, 1137, 1137], "q = (1, 0, 0)": [28, 46, 53, 55, 57, 66, 73, 75, 78, 80, 82, 84, 86, 94, 101, 104, 104, 108, 119, 120, 127, 130, 132, 144, 147, 154, 155, 163, 170, 178, 179, 189, 190, 198, 203, 216, 314, 317, 329, 332, 346, 358, 404, 411, 453, 457, 507, 513, 516, 517, 519, 534, 568, 569, 601, 602, 702, 706, 873, 880, 985, 986, 1022, 1022, 1102, 1115, 1119, 1124, 1125, 1134, 1159, 1182], "q = (1, 0, 1/2)": [42, 42, 55, 55, 64, 64, 73, 73, 78, 78, 86, 86, 92, 92, 99, 99, 108, 108, 118, 118, 124, 124, 140, 140, 146, 146, 162, 162, 173, 173, 185, 185, 192, 192, 211, 211, 316, 316, 330, 330, 351, 351, 409, 409, 455, 455, 508, 508, 514, 514, 532, 532, 567, 567, 601, 601, 704, 704, 877, 877, 985, 985, 1022, 1022, 1109, 1109, 1118, 1118, 1131, 1131, 1172, 1172], "q = (1/2, 1/2, 1/2)": [45, 46, 54, 55, 62, 69, 69, 73, 76, 77, 79, 84, 94, 95, 99, 101, 109, 109, 112, 119, 124, 128, 129, 136, 141, 154, 159, 164, 170, 172, 180, 186, 188, 197, 204, 229, 314, 314, 329, 331, 347, 351, 404, 409, 458, 458, 507, 514, 516, 517, 526, 534, 557, 561, 604, 604, 708, 709, 875, 877, 986, 987, 1023, 1025, 1097, 1098, 1108, 1109, 1127, 1150, 1164, 1191], "q = (1/2, 1/2, 0)": [47, 49, 52, 54, 61, 66, 72, 74, 76, 78, 81, 88, 89, 94, 100, 103, 107, 111, 113, 117, 122, 126, 128, 134, 146, 154, 158, 162, 170, 170, 179, 187, 192, 193, 216, 219, 314, 315, 327, 332, 342, 353, 404, 409, 458, 461, 509, 511, 511, 519, 521, 543, 559, 559, 602, 606, 704, 713, 875, 877, 986, 986, 1024, 1024, 1098, 1098, 1108, 1109, 1128, 1142, 1177, 1184]}, "dispersion_cm-1": {"(ζ, 0, 0)": {"ζ = 0": [0, 0, 0, 40, 43, 50, 60, 63, 63, 66, 69, 77, 81, 90, 91, 94, 105, 111, 111, 117, 120, 123, 129, 131, 133, 147, 160, 162, 167, 168, 181, 182, 191, 219, 225, 238, 320, 328, 331, 332, 342, 346, 405, 411, 452, 458, 506, 507, 513, 513, 516, 553, 562, 564, 602, 605, 705, 706, 874, 945, 985, 990, 1023, 1026, 1096, 1097, 1098, 1116, 1132, 1136, 1138, 1182], "ζ = 1/2*": [36, 37, 51, 54, 57, 58, 59, 66, 70, 73, 78, 80, 81, 90, 93, 96, 108, 110, 113, 117, 119, 127, 129, 138, 141, 148, 159, 162, 168, 177, 180, 182, 191, 209, 217, 228, 317, 321, 330, 331, 346, 352, 408, 408, 452, 457, 507, 510, 513, 514, 518, 548, 561, 566, 602, 603, 702, 706, 874, 907, 986, 986, 1023, 1024, 1099, 1110, 1115, 1122, 1128, 1135, 1144, 1182], "ζ = 1": [28, 46, 53, 55, 57, 66, 73, 75, 78, 80, 82, 84, 86, 94, 101, 104, 104, 108, 119, 120, 127, 130, 132, 144, 147, 154, 155, 163, 170, 178, 179, 189, 190, 198, 203, 216, 314, 317, 329, 332, 346, 358, 404, 411, 453, 457, 507, 513, 516, 517, 519, 534, 568, 569, 601, 602, 702, 706, 873, 880, 985, 986, 1022, 1022, 1102, 1115, 1119, 1124, 1125, 1134, 1159, 1182]}, "(0, ζ, 0)": {"ζ = 0": [0, 0, 0, 40, 43, 50, 60, 62, 63, 66, 69, 77, 81, 89, 90, 93, 100, 105, 111, 120, 120, 123, 129, 132, 133, 147, 160, 162, 167, 169, 178, 181, 196, 219, 222, 246, 320, 327, 332, 332, 342, 346, 401, 411, 458, 459, 506, 507, 513, 513, 515, 553, 555, 562, 602, 606, 706, 714, 873, 945, 985, 990, 1026, 1027, 1096, 1098, 1099, 1099, 1120, 1132, 1136, 1204], "ζ = 1/2*": [48, 50, 50, 55, 55, 67, 75, 77, 80, 82, 83, 89, 92, 92, 99, 105, 108, 109, 113, 116, 117, 131, 131, 135, 138, 149, 154, 164, 165, 179, 182, 182, 189, 200, 207, 226, 315, 316, 327, 334, 342, 351, 403, 410, 458, 460, 508, 512, 514, 518, 519, 538, 561, 562, 602, 606, 705, 713, 873, 879, 986, 986, 1024, 1025, 1100, 1103, 1105, 1106, 1133, 1144, 1164, 1189], "ζ = 1": [28, 46, 53, 55, 57, 66, 73, 75, 78, 80, 82, 84, 86, 94, 101, 104, 104, 108, 119, 120, 127, 130, 132, 144, 147, 154, 155, 163, 170, 178, 179, 189, 190, 198, 203, 216, 314, 317, 329, 332, 346, 358, 404, 411, 453, 457, 507, 513, 516, 517, 519, 534, 568, 569, 601, 602, 702, 706, 873, 880, 985, 986, 1022, 1022, 1102, 1115, 1119, 1124, 1125, 1134, 1159, 1182]}, "(0, 0, ζ)": {"ζ = 0": [0, 0, 0, 41, 43, 50, 60, 63, 66, 69, 77, 81, 83, 89, 90, 91, 101, 105, 111, 117, 120, 123, 129, 131, 133, 147, 160, 164, 167, 168, 181, 182, 186, 219, 223, 225, 320, 327, 331, 332, 342, 346, 401, 411, 452, 458, 507, 511, 513, 513, 551, 553, 562, 566, 602, 605, 705, 706, 945, 947, 986, 990, 1023, 1026, 1096, 1097, 1098, 1099, 1132, 1134, 1136, 1138], "ζ = 1/4*": [14, 16, 28, 37, 39, 53, 60, 61, 66, 68, 76, 79, 84, 89, 90, 92, 100, 106, 107, 112, 121, 121, 130, 132, 138, 146, 159, 161, 170, 171, 178, 184, 189, 212, 226, 226, 322, 328, 330, 332, 342, 345, 402, 409, 453, 457, 508, 510, 513, 513, 551, 552, 563, 565, 603, 604, 705, 706, 946, 947, 987, 990, 1024, 1026, 1096, 1097, 1098, 1099, 1132, 1133, 1137, 1138], "ζ = 1/2": [27, 27, 30, 30, 51, 51, 60, 60, 62, 62, 78, 78, 87, 87, 92, 92, 98, 98, 109, 109, 121, 121, 130, 130, 144, 144, 159, 159, 174, 174, 179, 179, 200, 200, 227, 227, 326, 326, 330, 330, 343, 343, 406, 406, 455, 455, 509, 509, 513, 513, 552, 552, 564, 564, 604, 604, 705, 705, 946, 946, 988, 988, 1025, 1025, 1096, 1096, 1098, 1098, 1132, 1132, 1137, 1137]}}, "density_of_states": {"bin_width_cm-1": 100, "percent_of_modes": [21, 25, 3, 8, 6, 11, 3, 3, 2, 3, 4, 10, 0]}, "mean_frequency_cm-1": 412, "mean_frequency_by_element_cm-1": {"Rb": 80, "Sr": 144, "P": 632, "O": 482}, "debye_temperature_of_the_mean_frequency_K": 790, "widest_gap_cm-1": 156, "branch_groups": [{"branches": 36, "range_cm-1": [0, 246], "kinetic_energy_percent": {"O": 42, "Rb": 33, "Sr": 16}}, {"branches": 4, "range_cm-1": [313, 334], "kinetic_energy_percent": {"O": 86, "P": 12}}, {"branches": 2, "range_cm-1": [342, 358], "kinetic_energy_percent": {"O": 91}}, {"branches": 2, "range_cm-1": [401, 411], "kinetic_energy_percent": {"O": 99}}, {"branches": 2, "range_cm-1": [452, 461], "kinetic_energy_percent": {"O": 94}}, {"branches": 8, "range_cm-1": [505, 569], "kinetic_energy_percent": {"O": 71, "P": 29}}, {"branches": 2, "range_cm-1": [601, 607], "kinetic_energy_percent": {"O": 75, "P": 25}}, {"branches": 2, "range_cm-1": [701, 715], "kinetic_energy_percent": {"O": 52, "P": 48}}, {"branches": 2, "range_cm-1": [871, 947], "kinetic_energy_percent": {"O": 80, "P": 20}}, {"branches": 2, "range_cm-1": [985, 990], "kinetic_energy_percent": {"O": 99}}, {"branches": 2, "range_cm-1": [1022, 1027], "kinetic_energy_percent": {"O": 83, "P": 17}}, {"branches": 8, "range_cm-1": [1096, 1204], "kinetic_energy_percent": {"O": 56, "P": 44}}], "zero_point_energy_meV_per_atom": 76.6, "vibrational_free_energy_meV_per_atom": {"50 K": 76, "100 K": 73, "200 K": 59, "298 K": 37, "600 K": -62, "1000 K": -247}, "vibrational_entropy_J_per_K_mol_atoms": {"50 K": 3.3, "100 K": 8.9, "200 K": 17.7, "298 K": 24.2, "600 K": 38.3, "1000 K": 50.0}, "isochoric_heat_capacity_J_per_K_mol_atoms": {"50 K": 5.8, "100 K": 10.3, "200 K": 15.0, "298 K": 17.8, "600 K": 22.1, "1000 K": 23.8}, "isochoric_specific_heat_at_298_K_J_per_g_K": 0.495, "mean_on_site_force_constant_N_per_m": {"Rb": 38, "Sr": 129, "P": 1013, "O": 334}, "rms_displacement_along_one_axis_at_298_K_Å": {"Rb": 0.142, "Sr": 0.094, "P": 0.093, "O": 0.131}, "rms_displacement_along_one_axis_at_0_K_Å": {"Rb": 0.053, "Sr": 0.041, "P": 0.044, "O": 0.067}, "rms_displacement_by_axis_at_298_K_Å": {"Rb": {"a": 0.128, "b": 0.112, "c": 0.176}, "Sr": {"a": 0.092, "b": 0.094, "c": 0.094}, "P": {"a": 0.093, "b": 0.09, "c": 0.093}, "O": {"a": 0.136, "b": 0.119, "c": 0.137}}}, "ground_state": {"method": "r²SCAN", "program": "dft", "energy_above_hull_meV_per_atom": 0, "magnetic_order": "none"}, "notes_on_the_results": {"notes": ["The zone's boundary is listed only where a wave doubles the cell. The softest mode there has 38% of its kinetic energy on Rb, 29% on O, 21% on Sr and 13% on P, and moves the atoms mostly along b. O moves furthest."]}, "run_times": {"this_property": ["r²SCAN single point (24 atoms, 32 k-points): 20 s on 4 vCPUs (AMD EPYC).", "r²SCAN single point, 172 runs: from 7 s (24 atoms, 32 k-points) to 26 s (48 atoms, 16 k-points) on 16 vCPUs (AMD EPYC), summing to 50 min.", "r²SCAN DFPT permittivity and Born charges with their ground state (24 atoms, 30 k-points, further k-points of its own for the field's response): 19 s on 16 vCPUs (AMD EPYC).", "phonopy, phonon spectrum and thermal properties from given force constants (24 atoms): 11 s on 4 vCPUs (AMD EPYC).", "phonopy, phonon density of states from given force constants (24 atoms): 5 s on 4 vCPUs (AMD EPYC).", "phonopy, phonon dispersion from given force constants (24 atoms): 2 s on 4 vCPUs (AMD EPYC).", "Together these used 13 vCPU-hours."]}}